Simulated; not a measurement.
{"formula": "YRh2PtB", "space_group": "P4/mmm", "property": "phonon spectrum", "method": {"name": "harmonic phonons by finite displacements in r²SCAN", "program": "The DFT code for the forces and phonopy 4.13 for the interpolation, with our own scripts for the force constants and sums", "known_error": "In our tests on crystals that r²SCAN makes metals without moments, the entropy at 298 K was typically 2% from the measured one and at worst 13% too low (13 crystals), the highest optical frequency at Γ, without any longitudinal shift, typically 4% and at worst 14% (14), and the zone's boundary wasn't tested."}, "notes": ["The force constants are from frozen waves at 7 distinct wavevectors, on a superlattice that is at least 11 Å across.", "The electrons are smeared by 0.15 eV, which weakens any anomaly that comes from the Fermi surface.", "The sums over the modes are given whether or not the crystal survives to each temperature, and leave out anharmonicity, thermal expansion and the electrons' part.", "The k-points can move a metal's low modes far: in our tests a denser mesh raised one by half in one metal, and made a large imaginary one real in another.", "An instability that the Fermi surface causes between the calculated wavevectors could be missed, as could a weak one to a uniform strain.", "The Debye temperature is that of a Debye spectrum with the same mean frequency, and can lie far from the usual one, which rests on the sound waves.", "The dispersion's lines are in the reciprocal axes of the conventional cell, and run from Γ up to the wave that doubles the primitive cell. A point with * is interpolated, which is least sure for the lowest branches, and can make a real mode imaginary.", "The values leave out spin–orbit coupling."], "structure": {"cell": {"a": 4.217, "c": 4.192}, "sites": [["Y", "1a", 0, 0, 0], ["Rh", "2e", 0, 0.5, 0.5], ["Pt", "1c", 0.5, 0.5, 0], ["B", "1d", 0.5, 0.5, 0.5]], "relaxed_in": "r²SCAN", "starting_structure": "a calculated one from the Open Quantum Materials Database"}, "values": {"has_imaginary_modes": false, "highest_frequency_cm-1": 725, "optical_frequencies_at_gamma_cm-1": [76, 76, 87, 131, 131, 141, 162, 171, 171, 436, 436, 570], "frequencies_at_zone_boundary_cm-1": {"Z": [58, 58, 85, 85, 126, 138, 138, 140, 162, 162, 163, 170, 434, 434, 710], "M": [61, 61, 86, 109, 119, 119, 135, 154, 159, 172, 172, 237, 569, 593, 593], "X": [69, 80, 88, 91, 97, 107, 132, 145, 153, 170, 182, 206, 439, 573, 593], "A": [70, 70, 95, 116, 116, 119, 143, 167, 169, 173, 173, 250, 604, 604, 725], "R": [84, 89, 101, 108, 113, 135, 136, 140, 155, 161, 174, 219, 433, 587, 710]}, "dispersion_cm-1": {"(ζ, 0, 0)": {"ζ = 0": [0, 0, 0, 76, 76, 87, 131, 131, 141, 162, 171, 171, 436, 436, 570], "ζ = 1/8*": [21, 27, 46, 80, 88, 106, 129, 137, 139, 161, 171, 174, 436, 460, 571], "ζ = 1/4*": [41, 53, 75, 87, 89, 124, 126, 135, 158, 169, 171, 180, 437, 516, 572], "ζ = 3/8*": [58, 76, 86, 88, 94, 115, 133, 138, 155, 170, 181, 197, 438, 571, 573], "ζ = 1/2": [69, 80, 88, 91, 97, 107, 132, 145, 153, 170, 182, 206, 439, 573, 593]}, "(ζ, ζ, 0)": {"ζ = 0": [0, 0, 0, 76, 76, 87, 131, 131, 141, 162, 171, 171, 436, 436, 570], "ζ = 1/8*": [30, 32, 65, 89, 103, 111, 135, 137, 138, 160, 172, 175, 453, 467, 571], "ζ = 1/4*": [49, 58, 90, 96, 118, 129, 133, 150, 154, 172, 177, 185, 505, 530, 571], "ζ = 3/8*": [58, 74, 79, 107, 113, 121, 144, 152, 155, 173, 176, 223, 566, 570, 578], "ζ = 1/2": [61, 61, 86, 109, 119, 119, 135, 154, 159, 172, 172, 237, 569, 593, 593]}, "(0, 0, ζ)": {"ζ = 0": [0, 0, 0, 76, 76, 87, 131, 131, 141, 162, 171, 171, 436, 436, 570], "ζ = 1/8*": [26, 26, 56, 80, 80, 105, 131, 131, 140, 166, 171, 171, 438, 438, 593], "ζ = 1/4*": [43, 43, 86, 86, 97, 132, 132, 135, 135, 169, 169, 171, 440, 440, 645], "ζ = 3/8*": [54, 54, 86, 86, 127, 129, 135, 135, 156, 165, 165, 172, 437, 437, 692], "ζ = 1/2": [58, 58, 85, 85, 126, 138, 138, 140, 162, 162, 163, 170, 434, 434, 710]}}, "density_of_states": {"bin_width_cm-1": 40, "percent_of_modes": [1, 10, 21, 25, 19, 4, 0, 0, 0, 0, 1, 4, 2, 2, 6, 1, 1, 2, 0]}, "mean_frequency_cm-1": 217, "mean_frequency_by_element_cm-1": {"Y": 152, "Rh": 143, "Pt": 103, "B": 542}, "debye_temperature_of_the_mean_frequency_K": 415, "widest_gap_cm-1": 183, "branch_groups": [{"branches": 12, "range_cm-1": [0, 250], "kinetic_energy_percent": {"Rh": 49, "Y": 25, "Pt": 25}}, {"branches": 3, "range_cm-1": [433, 725], "kinetic_energy_percent": {"B": 95}}], "zero_point_energy_meV_per_atom": 40.3, "vibrational_free_energy_meV_per_atom": {"50 K": 40, "100 K": 36, "200 K": 17, "298 K": -11, "600 K": -140, "1000 K": -368}, "vibrational_entropy_J_per_K_mol_atoms": {"50 K": 3.5, "100 K": 11.4, "200 K": 23.7, "298 K": 32.1, "600 K": 48.3, "1000 K": 60.8}, "isochoric_heat_capacity_J_per_K_mol_atoms": {"50 K": 7.6, "100 K": 15.0, "200 K": 20.0, "298 K": 22.1, "600 K": 24.1, "1000 K": 24.6}, "isochoric_specific_heat_at_298_K_J_per_g_K": 0.22, "mean_on_site_force_constant_N_per_m": {"Y": 128, "Rh": 146, "Pt": 164, "B": 197}, "rms_displacement_along_one_axis_at_298_K_Å": {"Y": 0.073, "Rh": 0.072, "Pt": 0.076, "B": 0.078}, "rms_displacement_along_one_axis_at_0_K_Å": {"Y": 0.037, "Rh": 0.036, "Pt": 0.032, "B": 0.058}, "rms_displacement_by_axis_at_298_K_Å": {"Y": {"c": 0.076, "perpendicular to c": 0.071}, "Rh": {"c": 0.079, "perpendicular to c": 0.068}, "Pt": {"c": 0.059, "perpendicular to c": 0.083}, "B": {"c": 0.072, "perpendicular to c": 0.081}}}, "ground_state": {"method": "r²SCAN", "program": "dft", "energy_above_hull_meV_per_atom": 0, "magnetic_order": "none"}, "notes_on_the_results": {"notes": ["The zone's boundary is listed only where a wave doubles the cell. The softest mode there has 87% of its kinetic energy on Pt and 13% on Y, and moves the atoms mostly perpendicular to c. Pt moves furthest."]}, "run_times": {"this_property": ["r²SCAN single point (5 atoms, 1,152 k-points): 6 s on 4 vCPUs (AMD EPYC).", "r²SCAN single point, 25 runs: from 7 s (5 atoms, 1,152 k-points) to 2.1 min (20 atoms, 288 k-points) on 16 vCPUs, summing to 16 min.", "phonopy, phonon spectrum and thermal properties from given force constants (5 atoms): 2 s on 4 vCPUs (AMD EPYC).", "phonopy, phonon density of states from given force constants (5 atoms): 2 s on 4 vCPUs (AMD EPYC).", "phonopy, phonon dispersion from given force constants (5 atoms): 2 s on 4 vCPUs (AMD EPYC).", "Together these used 4.2 vCPU-hours."]}}